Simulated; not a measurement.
{"formula": "Zn2BeWN4", "space_group": "Pmn2_1", "property": "refractive index and optical absorption", "method": {"name": "r²SCAN by independent particles, moved to HSE06's gap, without excitons, local fields, phonons or spin–orbit coupling", "program": "dft", "known_error": "In our tests on 54 crystals with direct gaps over 1.2 eV, it missed the refractive index measured below the gap by 3% on average, while Abbe numbers were about a quarter too high, and absorption near the edge was often only half the measured."}, "notes": ["If p, d or f levels of W form a band edge, spin–orbit coupling mixes them, which can brighten a weak or forbidden transition, though not one that parity forbids.", "The onsets share the error of HSE06's gap. In our tests on 150 semiconductors to which it gave 1 to 4 eV, HSE06 missed the measured gap by 0.3 eV on average, and was up to about 1 eV too narrow in ionic ones.", "Coordinates of k are in the reciprocal axes of the conventional cell.", "The remaining notes are on the crystal's structure and ground state.", "The gap in r²SCAN is typically 20 to 30% too narrow, by our tests."], "values": {"refractive_index_at_long_wavelengths": 2.49, "electronic_permittivity": 6.18, "refractive_index_at_589_nm": 2.59, "refractive_index_at_589_nm_by_polarisation": {"along a": 2.54, "along b": 2.58, "along c": 2.65}, "birefringence_at_long_wavelengths": 0.093, "birefringence_at_589_nm": 0.111, "abbe_number": 20, "onset_of_direct_absorption_at_1_per_μm_eV": 4.13, "onset_above_band_gap_eV": 0.18, "onset_of_direct_absorption_at_10_per_μm_eV": 4.24, "direct_absorption_at_589_nm_per_μm": 0, "efficiency_of_an_ideal_solar_cell_0.5_μm_thick_by_direct_absorption_percent": 0.0}, "structure": {"cell": {"a": 6.227, "b": 5.519, "c": 5.113}, "sites": [["Zn", "4b", 0.2491, 0.1674, 0], ["Be", "2a", 0, 0.6695, 0], ["W", "2a", 0, 0.3429, 0.5023], ["N", "2a", 0, 0.3729, 0.1408], ["N", "2a", 0, 0.648, 0.6539], ["N", "4b", 0.2435, 0.8159, 0.1016]], "relaxed_in": "r²SCAN", "starting_structure": "a calculated one from the Alexandria database"}, "ground_state": {"method": "r²SCAN", "program": "dft", "energy_above_hull_meV_per_atom": 23, "magnetic_order": "none"}, "notes_on_the_results": {"notes": ["Every transition is moved up by 0.85 eV, which makes the least direct gap 4.01 eV, as in HSE06. The band gap in HSE06 is 3.95 eV, and without phonons nothing is absorbed between the two.", "The transition across r²SCAN's least direct gap, at a point near k = (0, 0.4, 0), is weak: its Kane energy 2|p|²/m is 0.10 eV, as a mean over polarisations (0.29 along a, 0.00 along b and 0.00 along c). The first transition at that point whose mean Kane energy is 1 eV or more lies 1.24 eV higher.", "The polarisations' onsets lie close together: their spread, from where one reaches 1 per μm to where all do, is 0.06 eV.", "Up to 11 eV, the mean ε₂, smoothed by 0.1 eV, has peaks of 9.2 at 5.0 eV and 8.3 at 7.8 eV.", "Spin–orbit coupling, which is left out, narrows the band gap by 0.06 eV, but hardly changes the least direct one."]}, "run_times": {"this_property": ["HSE06 single point with band energies (16 atoms, 36 k-points, bands at 9 k-points): 14 s on 16 vCPUs (Intel Xeon).", "r²SCAN single point with independent-particle optics (16 atoms, 96 k-points, 48-point k-mesh for the optics, 112 bands, k·p interpolation between the k-points): 86 s on 4 vCPUs (Intel Xeon).", "r²SCAN single point with independent-particle optics (16 atoms, 96 k-points, 1 k-point for the optics, 34 empty bands): 40 s on 4 vCPUs (Intel Xeon).", "Together these used 12 vCPU-minutes."]}}